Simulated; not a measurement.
{"formula": "K2SnO3", "space_group": "Pnma", "property": "elastic stiffness", "method": {"name": "r²SCAN, from the stresses under strains of about 1% with the atoms relaxed, at 0 K", "program": "dft", "known_error": "In our tests of r²SCAN on semiconductors and insulators without moments, the bulk modulus was typically 6% from the measured one (167 crystals), and the shear modulus 4%, mostly too high (57)."}, "notes": ["The constants are the independent ones, in Voigt's notation, with x along a and y in the plane of a and b.", "The first three moduli are a polycrystal's, as Hill's means of Reuss's and Voigt's bounds, and they give the sound speeds and the Debye temperature. The hydrostatic bulk modulus is a single crystal's, in the limit of zero pressure. The minimum conductivity is Cahill's estimate of what vibrations alone would carry in the same solid fully disordered, at high temperature, and isn't the crystal's.", "An elastically stable crystal can still have unstable vibrations.", "The values leave out spin–orbit coupling.", "The remaining notes are on the crystal's structure and ground state.", "The gap in r²SCAN is typically 20 to 30% too narrow, by our tests."], "values": {"bulk_modulus_GPa": 52.1, "shear_modulus_GPa": 24.5, "young_modulus_GPa": 63.6, "poisson_ratio": 0.3, "elastically_stable": true, "elastic_constants_GPa": {"C11": 153, "C12": 15.5, "C13": 35.6, "C22": 87.2, "C23": 35.3, "C33": 69.7, "C44": 17.8, "C55": 31.7, "C66": 13.6}, "density_g_per_cm3": 3.88, "hydrostatic_bulk_modulus_GPa": 50.5, "bulk_modulus_bounds_GPa": [50.5, 53.6], "shear_modulus_bounds_GPa": [21.5, 27.5], "universal_anisotropy_index": 1.5, "bulk_over_shear_modulus": 2.12, "young_moduli_along_x_y_z_GPa": [134, 69.3, 49.7], "linear_compressibilities_along_x_y_z_per_TPa": [3.77, 7.26, 8.74], "longitudinal_sound_speed_km_per_s": 4.67, "transverse_sound_speed_km_per_s": 2.51, "mean_sound_speed_km_per_s": 2.8, "debye_temperature_K": 322, "minimum_lattice_thermal_conductivity_W_per_m_K": 0.8}, "measured": ["Measured: density 3.83 g/cm³ (X-ray density, X-ray diffraction)."], "structure": {"cell": {"a": 5.756, "b": 10.344, "c": 7.035}, "sites": [["K", "8d", 0.2334, 0.0879, 0.1135], ["Sn", "4c", 0.2683, 0.25, 0.6602], ["O", "4c", 0.3401, 0.25, 0.392], ["O", "8d", 0.0075, 0.1207, 0.7262]], "relaxed_in": "r²SCAN", "starting_structure": "a measured one from the Crystallography Open Database"}, "ground_state": {"method": "r²SCAN", "program": "dft", "energy_above_hull_meV_per_atom": 0, "magnetic_order": "none"}, "run_times": {"this_property": ["r²SCAN relaxation in a fixed cell for the elastic constants, 3 runs (24 atoms, 48 k-points): from 9 s (3 steps) to 30 s (6 steps) on 16 vCPUs (AMD EPYC), summing to 65 s.", "r²SCAN relaxation in a fixed cell for the elastic constants, 4 runs (24 atoms, 48 k-points, 5 steps): 40 to 54 s each on 4 vCPUs, summing to 3.2 min.", "Together these used 30 vCPU-minutes."]}}